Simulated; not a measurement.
{"formula": "InAlSb2", "space_group": "P-4m2", "property": "point defect", "of": {"defect": "C on Sb's site"}, "method": {"name": "r²SCAN+rVV10 supercell at one k-point, searched from several starting structures in PBEsol, corrected for its size, and set against HSE06's band edges", "program": "VASP 6.6.1, with our DFT code for the band edges and the permittivity, and pydefect 0.10.1 for the correction", "known_error": "Twenty-four acceptors' levels were 0.26 eV from measured ones on average, and mostly too deep; formation energies were 0.5 eV off for Schottky and Frenkel pairs, nearly all in halides, and a like calculation of neutral oxygen vacancies was 0.8 eV off."}, "notes": ["Charges from +1 to −1 were calculated, in a supercell of 48 atoms whose images lie 11.8 Å apart. There, at one mean-value k-point, away from Γ, VASP relaxed ten defect structures with PBEsol, and then, with r²SCAN+rVV10, the best at each charge that the defect held. A relaxation stops, often at its first step in the second functional, once it is predicted to gain under 4 meV more in the first or 8 meV in the second, and that gain is counted. One that runs out of steps may have up to 50 meV left. The size correction (after Kumagai and Oba) uses a static permittivity of 13.5 to 13.8 by axis.", "Only the nearest neighbours are listed, so longer bonds may be left out.", "The remaining notes are on the crystal's structure and ground state.", "Without spin–orbit coupling, a narrow gap in r²SCAN+rVV10 of a compound of Sb, Te, Hg or Tl can be too wide as well as too narrow.", "With spin–orbit coupling a gap in r²SCAN+rVV10 is usually too narrow, so it needn't be nearer the real one than the gap without."], "caution": "Some of these results are doubtful; see the notes after them.", "structure": {"cell": {"a": 4.476, "c": 6.34}, "sites": [["In", "1a", 0, 0, 0], ["Al", "1c", 0.5, 0.5, 0.5], ["Sb", "2g", 0, 0.5, 0.2669]], "relaxed_in": "r²SCAN+rVV10", "starting_structure": "a calculated one from the Materials Project"}, "values": {"host_band_gap_eV": 1.26, "stable_charges": [0, -1], "transition_levels": [{"charges": "0/-1", "above_valence_band_eV": 0.03, "below_conduction_band_eV": 1.23, "kind": "shallow acceptor"}], "formation_energy_with_fermi_level_at_valence_band_top_eV": {"0": 2.75, "-1": 2.78}, "formation_energy_with_fermi_level_in_mid_gap_eV": 2.15, "growth_for_these_energies": {"favours_the_defect": "most", "chemical_potentials_from_elements_at_0_K_eV": {"C": 0.0, "Sb": -0.08}, "in_equilibrium_with": ["the phases into which the crystal would decompose, in its place", "elemental C", "solid AlSb from the Materials Project", "solid Al₄C₃ from the Materials Project"]}}, "ground_state": {"method": "r²SCAN+rVV10", "program": "our DFT code", "energy_above_hull_meV_per_atom": 8, "magnetic_order": "none"}, "notes_on_the_results": {"notes": ["Aligned by the mean electrostatic potential, HSE06's valence-band top lies 0.16 eV below r²SCAN+rVV10's, and its conduction-band bottom 0.10 eV above r²SCAN+rVV10's, whose gap is 0.99 eV with the supercell's settings. These values leave out spin–orbit coupling, which narrows the ground state's gap by 0.22 eV. Unless it is said below, a deep level stays put while those edges move, so its depth changes by that edge's shift.", "The level (0/−1) is shallow: no deeper state of its hole was found by a search that began in PBEsol, and a hydrogen-like model with a calculated band mass of 0.35 free-electron masses binds it by roughly 0.026 eV.", "At a charge of −1, it has 2 Al at 2.02 Å and 2 In at 2.30 Å, where Sb had 2 Al at 2.68 Å and 2 In at 2.81 Å.", "These energies put the crystal 6 meV per atom above its competing phases of other formulas, which is within the functional's error, so it is taken as level with them, which narrows the chemical potentials' range or fixes them.", "With the Fermi level at the valence-band top, the formation energy is 4.67 eV at a charge of +1. By these runs that charge is never stable, and in a larger cell the defect may not keep it.", "The remaining notes are on the crystal's structure and ground state.", "The crystal lies 8 meV per atom above another structure of this formula, one from Alexandria in space group I-42d."]}, "run_times": {"this_property": ["Our DFT code, r²SCAN single point, 2 runs (4 atoms): 3 s (294 k-points) and 6 s (72 k-points) on 4 vCPUs.", "Our DFT code, r²SCAN single point with band energies, 3 runs (4 atoms): from 4 s (245 k-points, bands at 4 k-points) to 13 s (72 k-points, bands at 66 k-points) on 4 vCPUs (Intel Xeon), summing to 27 s.", "Our DFT code, HSE06 single point with band energies (4 atoms, 108 k-points, bands at 2 k-points): 17 s on 16 vCPUs (AMD EPYC).", "Our DFT code, r²SCAN DFPT Γ-point phonons, permittivity and Born charges with their ground state (4 atoms, 245 k-points, further k-points of its own for the field's response): 78 s on 4 vCPUs (Intel Xeon Platinum 8488C).", "pydefect, finite-size charge corrections, 9 runs: 2 s each on 4 vCPUs (AMD EPYC), summing to 18 s.", "Its runs, timed or not, include those on the perfect crystal, and any on an element, but not those behind its hull of competing phases."]}}